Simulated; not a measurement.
{"formula": "LaRu3B2", "space_group": "P6/mmm", "property": "surface energy and work function", "of": {"face": "(0 0 0 1)", "terminations": ["LaB2, with 3 Ru at 1.51 Å beneath it as cut", "3 Ru, with LaB2 at 1.51 Å beneath it as cut"]}, "method": {"name": "r²SCAN on a slab", "program": "dft", "known_error": "In our r²SCAN tests, work functions were 0.2 eV too low on average and up to 0.7 (37 faces of 16 crystals), and five elements' mean surface energies within 21% of measurement; compounds' are untested."}, "notes": ["The surface stress is rough: in our test on one face of a metal, it went from 0.8 to 1.9 N/m with the mesh and the thickness.", "The cut breaks 22.2 La–Ru (3.17 Å), 22.2 Ru–B (2.21 Å), 11.1 Ru–Ru (3.02 Å) and 3.7 La–La (3.02 Å) bonds per nm², for the two new faces together.", "The slab's two sides differ, so its energy and stress are their means, and any pair of numbers is in the order of the terminations.", "The slab is bare and stoichiometric. A learned potential (PET-OMat) chose its cut and starting positions, from which r²SCAN relaxed it, with its middle held. A reconstruction may have been missed, and no other thickness was tried."], "values": {"mean_surface_energy_J_per_m2": 2.19, "work_function_eV": [1.67, 4.28], "mean_tensile_surface_stress_averaged_over_directions_N_per_m": -1.1, "outer_atoms_move_out_from_slab_middle_A": [{"La": 0.21, "B": -0.26}, {"Ru": -0.26}]}, "structure": {"cell": {"a": 5.582, "c": 3.018}, "sites": [["La", "1a", 0, 0, 0], ["Ru", "3g", 0.5, 0, 0.5], ["B", "2c", "1/3", "2/3", 0]], "relaxed_in": "r²SCAN", "starting_structure": "a measured one from the Crystallography Open Database", "slab": {"atoms": 30, "thickness_A": 15.1, "surface_cell": {"a": 5.58, "b": 5.58, "gamma": 120.0}}}, "ground_state": {"method": "r²SCAN", "program": "dft", "energy_above_hull_meV_per_atom": 50, "magnetic_order": "none"}, "notes_on_the_results": {"notes": ["Another cut of this face gives 2.21 J/m²."]}, "run_times": {"this_property": ["The learned potential PET-OMat, first guess at the structure, which DFT may not use (6 atoms): 9 s on 4 vCPUs (AMD EPYC).", "The learned potential PET-OMat, screening and relaxations of candidate slabs, 4 runs (at most 112 atoms): from 41 s (1 face) to 3.5 min (10 faces) on 16 vCPUs (AMD EPYC), summing to 6.6 min.", "r²SCAN relaxation in a fixed cell, 5 runs (cell with vacuum): from 23 s (30 atoms, 49 k-points, 5 steps) to 3.0 min (60 atoms, 28 k-points, 7 steps) on 16 vCPUs (AMD EPYC), summing to 5.7 min.", "r²SCAN relaxation in a fixed cell (36 atoms, 42 k-points, cell with vacuum, 8 steps): 4.8 min on 4 vCPUs (Intel Xeon 6975P-C).", "r²SCAN single point, 6 runs: from 20 s (12 atoms, 1,320 k-points) to 3.2 min (60 atoms, 60 k-points, cell with vacuum) on 16 vCPUs (AMD EPYC), summing to 6.2 min.", "r²SCAN single point, 4 runs: from 14 s (6 atoms, 2,200 k-points) to 49 s (12 atoms, 1,260 k-points) on 4 vCPUs, summing to 2.2 min.", "r²SCAN single point, 2 runs: 3 s (12 atoms, 1,344 k-points) and 5 s (60 atoms, 42 k-points, cell with vacuum) on one H100 GPU.", "Together these used 5.4 vCPU-hours and 8 s of an H100.", "These runs were for 6 cuts of its faces together."]}}